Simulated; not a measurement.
{"formula": "Sr3(BO3)As", "space_group": "P6_3/mmc", "property": "spin–orbit splittings at the band edges", "method": {"name": "r²SCAN with spin–orbit coupling", "program": "dft", "known_error": "In our tests on 11 semiconductors with no atom heavier than tellurium, r²SCAN's split-off energies were typically 5% under the measured ones (in Carrier and Wei, arXiv:cond-mat/0403409), while its gaps are usually too narrow, and its spin splittings have had only one test against measurement (Sakano et al., arXiv:1205.3005)."}, "notes": ["The bands, and so the gap, were made self-consistent with spin–orbit coupling, with no atom moved.", "The crystal has an inversion, which with time reversal keeps every level twofold, so no band's spins are split.", "The remaining notes are on the crystal's structure and ground state.", "The gap in r²SCAN is typically 20 to 30% too narrow, by our tests."], "structure": {"cell": {"a": 5.282, "c": 12.999}, "sites": [["Sr", "2b", 0, 0, 0.25], ["Sr", "4f", "1/3", "2/3", 0.6037], ["B", "2c", "1/3", "2/3", 0.25], ["As", "2a", 0, 0, 0], ["O", "6h", 0.4841, 0.9682, 0.25]], "relaxed_in": "r²SCAN", "starting_structure": "a calculated one, made by putting other elements into a structure from the Materials Project or the Crystallography Open Database and relaxing it with the learned potential PET-OMat"}, "values": {"r²SCAN_gap_without_the_coupling_eV": 2.48, "r²SCAN_gap_with_the_coupling_eV": 2.47, "valence_top_at": "M", "conduction_bottom_at": "Γ", "valence_spin_splitting_meV": 0, "valence_spin_splitting_coefficient_α_eV_Å": 0, "conduction_spin_splitting_meV": 0, "conduction_spin_splitting_coefficient_α_eV_Å": 0}, "ground_state": {"method": "r²SCAN", "program": "dft", "energy_above_hull_meV_per_atom": 0, "magnetic_order": "none"}, "notes_on_the_results": {"notes": ["Without the coupling, neither edge is a threefold level that lies clear of the other bands, so no split-off energy is given."]}, "run_times": {"this_property": ["r²SCAN+SOC single point with band energies (16 atoms, 50 k-points, with a search for the band edges over many further k-points): 12 s on 16 vCPUs (AMD EPYC)."]}}